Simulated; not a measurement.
{"material": "amorphous Ti₆₅Zr₃₅ oxide", "nominal_atomic_percent": {"O": 66.67, "Ti": 21.67, "Zr": 11.67}, "how_its_cells_were_made": "The learned potential PET-MAD-S 1.6 cooled 6 melts of about 102 atoms (starting temperature 3200 to 4000 K) at 70 to 87 K/ps, with its pressure corrected to DFT's, to 45% of their starting temperature, and then to 300 K in a few ps. VASP, in r²SCAN+rVV10 without spin, then relaxed each glass's atoms and volume at 0 K. Springs kept the hot anions from pairing. So fast a quench leaves more disorder than a real glass has, and the composition may really crystallise or unmix.", "cell": "Number 4 of 5. One cell's values scatter about the glass's.", "atoms_in_the_cell": {"O": 66, "Ti": 22, "Zr": 11}, "structure": {"method": "A learned potential's quench, last relaxed in r²SCAN+rVV10 by our DFT code.", "cubic_cell_side_angstrom": 10.469, "positions_angstrom": {"O": [[5.31, 4.49, 3.14], [0.1, 9.94, 2.99], [3.83, 7.89, 2.74], [4.22, 6.24, 4.58], [4.23, 4.29, 8.86], [2.72, 10.32, 2.68], [8.08, 1.17, 7.11], [9.42, 9.64, 8.08], [9.66, 6.34, 3.32], [5.13, 0.87, 3.49], [3.23, 2.68, 2.17], [8.18, 4.64, 4.52], [9.96, 5.46, 6.22], [2.89, 1.98, 6.95], [8.53, 0.66, 4.58], [2.31, 4.65, 6.69], [8.34, 6.84, 8.26], [9.39, 2.63, 3.38], [6.85, 4.12, 9.94], [8.19, 6.52, 0.32], [8.51, 8.41, 4.29], [4.79, 10.45, 8.75], [4.1, 8.27, 10.3], [1.96, 10.23, 10.46], [5.73, 6.16, 8.33], [6.1, 9.03, 1.62], [0.69, 1.81, 8.97], [3.64, 2.99, 4.68], [0.97, 4.2, 3.85], [2.14, 7.31, 6.36], [2.67, 6.49, 9.08], [1.34, 7.94, 3.84], [5.5, 2.76, 1.26], [6.64, 6.54, 2.77], [6.22, 2.88, 4.93], [5.03, 4.49, 6.5], [9.48, 10.24, 0.11], [7.19, 6.63, 5.87], [7.84, 4.07, 1.83], [4.47, 0.18, 1.03], [5.11, 5.7, 0.79], [9.74, 7.84, 6.25], [7.68, 4.12, 7.21], [7.6, 1.18, 1.88], [8.69, 8.52, 1.73], [7.15, 1.14, 9.58], [1.48, 1.46, 4.45], [2.16, 9.34, 8.15], [5.88, 8.95, 4.14], [0.61, 7.77, 1.01], [6.93, 8.67, 9.34], [0.29, 7.71, 8.89], [5.18, 0.7, 6.23], [10.12, 4.46, 9.01], [0.58, 9.9, 5.94], [10.47, 4.37, 1.45], [3.36, 9.39, 4.98], [4.82, 7.87, 6.8], [10.13, 2.76, 6.26], [6.89, 9.34, 6.77], [9.17, 2.37, 0.18], [2.91, 5.27, 2.1], [0.94, 1.94, 1.48], [1.98, 4.0, 0.14], [3.35, 1.93, 10.09], [5.68, 2.45, 7.84]], "Ti": [[2.92, 7.6, 4.63], [5.18, 9.34, 5.76], [7.21, 8.26, 2.88], [2.64, 0.96, 1.16], [4.86, 2.63, 3.21], [0.34, 3.33, 10.2], [6.08, 4.29, 8.29], [4.43, 6.16, 2.53], [8.93, 6.59, 5.1], [5.35, 9.43, 10.31], [6.3, 0.75, 7.89], [9.1, 5.21, 7.73], [9.34, 4.4, 2.93], [7.21, 2.37, 0.64], [1.67, 3.85, 2.24], [6.69, 7.58, 7.72], [1.54, 10.24, 4.26], [6.99, 5.45, 0.95], [10.32, 8.02, 2.6], [0.83, 8.39, 7.16], [4.57, 2.53, 6.18], [4.58, 9.78, 2.71]], "Zr": [[3.98, 3.91, 0.28], [8.86, 9.77, 5.96], [2.05, 8.12, 9.98], [9.58, 0.97, 2.01], [3.57, 5.95, 7.46], [6.13, 5.05, 4.89], [8.4, 2.52, 5.33], [9.26, 0.97, 8.95], [2.63, 0.83, 8.62], [9.03, 8.26, 9.95], [1.49, 3.22, 5.65]]}}, "density": {"method": "The volume that VASP's r²SCAN+rVV10 gave after the learned potential's quench.", "known_error": "It was 4% from the measured density (root mean square) in 45 oxide glasses and dense films.", "g_per_cm3": 4.51}, "thermal_conductivity": {"method": "Calculated by the harmonic theory of Allen and Feldman, in r²SCAN+rVV10 without spin, by our plane-wave PAW DFT code. That relaxed the cell's atoms again at its volume, to 0.003 eV/Å, and found its force constants by perturbation theory, at 500 eV and Γ. They were interpolated to 4×4×4 wavevectors, with the long-ranged forces of the Born charges. A mode's diffusivity sums its couplings to the others by the heat flux, and we gave that sum's delta function a Gaussian's standard deviation of 1.2 meV, which is four spacings of the lower half of the modes. The modes have Bose–Einstein statistics, and the structure is frozen at every temperature. Anharmonicity, the long free paths of sound waves, any electrons' heat and a film's interfaces are left out.", "known_error": "It usually reads low, and it failed its check on films. For about 55 bulk oxide glasses at room temperature, it gave a median 0.8 of the measured value, and 0.65 to 1.1 for eight in ten. About a quarter of those were measured as diffusivities, which we multiplied by our own heat capacities. For 19 oxide and nitride films the median was 0.8 too, but that range was 0.5 to 1.6, and it predicted the changes between one laboratory's films no better than assuming none. In–Zn and In–Ga–Zn oxides read 0.45 to 0.75, and no oxide of Hf or Zr could be checked. Other temperatures are nearly unchecked, and the cold values can be much lower still, as Si₃N₄'s was at 100 K.", "at_300_k_w_per_m_k": 1.13, "along_x_y_and_z_at_300_k_w_per_m_k": [1.11, 1.15, 1.14], "by_temperature_w_per_m_k": {"100 K": 0.505, "150 K": 0.746, "200 K": 0.92, "250 K": 1.04, "300 K": 1.13, "400 K": 1.24, "500 K": 1.3, "600 K": 1.34}}, "dielectric_response": {"method": "Perturbation theory in r²SCAN+rVV10 by our DFT code, on a shifted 2×2×2 mesh, with the ions' part from the harmonic modes at Γ. One soft mode can dominate that part in a cell.", "known_error": "These weren't themselves checked against measurements. In 356 oxide cells both constants were a median 2% above those of a method in VASP, whose static constant erred by about 25% against measured oxides. That one was 1.6 to 1.8 times too high for five of nine films with much La or Zr, and only 0.4 to 0.6 of the four highest measured constants, those of Nb₂O₅, SrTa₂O₆, LaLuO₃ and a bismuth borate.", "electronic_dielectric_constant": 5.35, "static_dielectric_constant": 31.0, "mean_born_charges_e": {"O": -2.68, "Ti": 5.29, "Zr": 5.53}}, "notes_on_the_results": {"remarks": ["One melt gave no relaxation. The relaxation stalled."]}, "run_times": ["r²SCAN+rVV10 relaxation, perturbation theory with a field and Allen–Feldman sums in our DFT code (99 atoms): 598 s on 16 vCPUs (AMD EPYC)."]}